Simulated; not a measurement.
{"formula": "CaBi2F8", "space_group": "C2/m", "property": "band gap", "method": {"name": "HSE06, without phonons or spin–orbit coupling, but for the values that name the coupling", "program": "dft", "known_error": "In our tests on 56 compounds of Tl, Pb or Bi, HSE06 without spin–orbit coupling missed the measured gap by 0.5 eV on average, and was usually too wide."}, "notes": ["HSE06's band edges were sought on its k-mesh, at points where the ground state's bands lie at or near their edges, and where its own levels pointed to a narrower gap. So a place that symmetry doesn't fix is usually taken from those bands, and is only rough.", "The change that spin–orbit coupling makes to the gap is from HSE06 made self-consistent with it.", "In our tests on 16 gaps under 4 eV, HSE06 with the coupling was 0.2 eV narrower than measured on average, and it can be 1 eV narrower in an ionic crystal.", "Coordinates of k are in the reciprocal axes of the conventional cell."], "values": {"band_gap_eV": 5.88, "gap_type": "indirect", "valence_top_at": "near k = (0.42, 0, 0.41)", "conduction_bottom_at": "zone-boundary point k = (0, 0, 0.5)", "least_direct_gap_eV": 5.99, "least_direct_gap_at": "near k = (0.27, 0, 0.44)", "band_gap_with_spin_orbit_eV": 5.21, "least_direct_gap_with_spin_orbit_eV": 5.24}, "structure": {"cell": {"a": 7.057, "b": 10.289, "c": 4.31, "beta": 104.63}, "sites": [["Ca", "2a", 0, 0, 0], ["Bi", "4h", 0, 0.3182, 0.5], ["F", "4g", 0, 0.2293, 0], ["F", "4i", 0.3456, 0, 0.1734], ["F", "8j", 0.1866, 0.1332, 0.583]], "relaxed_in": "r²SCAN", "starting_structure": "a calculated one from the Alexandria database"}, "ground_state": {"method": "r²SCAN", "program": "dft", "energy_above_hull_meV_per_atom": 73, "band_gap_eV": 4.96, "band_gap_with_spin_orbit_eV": 4.31, "magnetic_order": "none"}, "run_times": {"this_property": ["HSE06 single point with band energies, 2 runs (11 atoms): 10 s (24 k-points, bands at 3 k-points) and 12 s (36 k-points, bands at 7 k-points) on 16 vCPUs (AMD EPYC).", "HSE06+SOC single point with band energies (11 atoms, 24 k-points, bands at 3 k-points): 58 s on 16 vCPUs (AMD EPYC).", "Together these used 21 vCPU-minutes."]}}